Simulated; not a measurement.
{"formula": "PdAu5Bi4", "space_group": "I4", "property": "plasma frequency and Fermi velocity", "method": {"name": "r²SCAN", "program": "The DFT code and BoltzTraP2 26.3.1", "known_error": "In our tests on 28 metals, its plasma frequencies missed the measured ones by 13% in the median and were mostly too high, most of all in the magnets Fe and FeSn, at 1.7 and 2.6 times the measured."}, "notes": ["BoltzTraP2 interpolated the bands from 2547 irreducible k-points. The sums over the Fermi surface are at 300 K, without spin–orbit coupling. The plasma frequency is Drude's, unscreened. All electrons are taken to have one mean free path λ, which isn't calculated. Correlations that make electrons heavier are left out."], "values": {"plasma_frequency_eV": 5.13, "rms_fermi_velocity_1e5_m_per_s": 7.3, "resistivity_times_mean_free_path_1e-16_ohm_m2": 14.5, "lowest_plasma_frequency_eV": 4.61, "highest_plasma_frequency_eV": 6.05, "resistivity_times_mean_free_path_along_best_axis_1e-16_ohm_m2": 10.7, "resistivity_times_mean_free_path_along_worst_axis_1e-16_ohm_m2": 17.6}, "structure": {"cell": {"a": 8.721, "c": 6.026}, "sites": [["Pd", "2a", 0, 0, 0], ["Au", "2a", 0, 0, 0.4736], ["Au", "8c", 0.0778, 0.7472, 0.7314], ["Bi", "8c", 0.0583, 0.7079, 0.2215]], "relaxed_in": "r²SCAN", "starting_structure": "a calculated one from the Alexandria database"}, "ground_state": {"method": "r²SCAN", "program": "dft", "energy_above_hull_meV_per_atom": 47, "magnetic_order": "none"}, "notes_on_the_results": {"notes": ["The plasma frequency is 4.61 eV in the ab plane and 6.05 along c, with a root mean square of 5.13. On their own k-mesh, these sums have 0.43 states per eV and atom at the Fermi level.", "The resistivity times λ is 17.6 × 10⁻¹⁶ Ω m² in the ab plane and 10.7 along c, with a harmonic mean of 14.5."]}, "run_times": {"this_property": ["r²SCAN single point with band energies, 12 runs (10 atoms, 256 k-points): from 14 s (bands at 50 k-points) to 62 s (bands at 849 k-points) on 16 vCPUs (AMD EPYC), summing to 8.6 min.", "BoltzTraP2, band interpolation and Boltzmann transport, 5 runs (10 atoms, 7 bands): from 5 s (50 irreducible k-points) to 45 s (2,547 irreducible k-points) on 4 vCPUs (AMD EPYC), summing to 83 s.", "Together these used 2.4 vCPU-hours."]}}